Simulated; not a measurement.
{"formula": "Ta3NbW2", "space_group": "P4/mmm", "property": "optical response and colour of a metal", "method": {"name": "r²SCAN", "program": "dft", "known_error": "In our tests on 21 metals, its reflectance near 633 nm missed the measured one by 4 percentage points in the median, but by 19 to 28 in copper, TiN and AuAl₂, and in an earlier test by 38 in VN."}, "notes": ["The spectrum is that of independent particles, without local fields or spin–orbit coupling. The free electrons' damping isn't calculated, but taken as 0.1 eV. The transitions between bands are smeared by 0.1 eV, and their lifetimes, which would smooth peaks and dips, are left out.", "A reflectance is a flat surface's at normal incidence, and the colour is that of its mirror reflection in daylight. They and ε are means over polarisations. The film is free-standing and has that mean ε, and the sunlight is AM1.5G. The sphere is far smaller than the wavelength, and a value for a range is a mean over photon energy.", "The lowest plasmon is taken as the first energy at which ε₁ rises through zero with an ε₂ under 2, or under 5 if that zero is sharp. The strongest peak of energy loss can lie far higher. Over 8 eV ε₁ often grazes zero, so the plasmon can be many eV wide, and another zero could have counted. Its energy hasn't been tested against measurement."], "structure": {"cell": {"a": 3.24, "c": 9.843}, "sites": [["Ta", "1a", 0, 0, 0], ["Ta", "2g", 0, 0, 0.3247], ["Nb", "1d", 0.5, 0.5, 0.5], ["W", "2h", 0.5, 0.5, 0.1655]], "relaxed_in": "r²SCAN", "starting_structure": "a calculated one from the Alexandria database"}, "values": {"unscreened_plasma_energy_of_free_electrons_eV": 6.94, "least_unscreened_plasma_energy_over_polarisations_eV": 5.39, "polarisation_of_plasmon_and_onset": "across c", "lowest_plasmon_eV": 23.33, "interband_onset_eV": null, "reflectance_percent": {"450 nm": 49, "550 nm": 49, "633 nm": 55, "650 nm": 56}, "permittivity_at_633_nm": {"ε1": -3.1, "ε2": 17}, "interband_ε2": {"0.5 eV": 98, "0.75 eV": 50, "1 eV": 19, "1.25 eV": 15, "1.5 eV": 17, "2 eV": 16, "3 eV": 17, "5 eV": 22}, "plasmonic_quality_−ε1/ε2_at_633_nm": 0.19, "colour_CIELAB": {"L*": 76, "a*": 3, "b*": 1, "C*": 3}, "sunlight_absorbed_by_an_opaque_piece_percent": 35, "daylight_through_a_10_nm_film_percent": 27, "width_of_hyperbolic_range_eV": 0.0, "absorption_of_a_small_sphere_in_water_um2_per_um3": {"400 to 700 nm": 14, "700 to 1350 nm": 5.0}, "mean_interband_ε2_from_800_to_2500_nm": 35}, "ground_state": {"method": "r²SCAN", "program": "dft", "energy_above_hull_meV_per_atom": 13, "magnetic_order": "none"}, "notes_on_the_results": {"notes": ["The free electrons' plasma energy is 6.94 eV (7.6 across c and 5.4 along c). The plasmon is given for light polarised across c, where the crystal conducts best. That polarisation's ε₁ first rises through zero at 2.19 eV, but with an ε₂ of 16 that is too damped to count as a plasmon. The lowest zero that is sharp, or has little loss, is the plasmon at 23.33 eV.", "Up to 8 eV, the mean ε₂ of the transitions between bands has a local peak of 22 at 5.0 eV. For light polarised across c, the ε₂ of the transitions between bands is already over 1 at 0.3 eV, the lowest energy that is looked at, so no onset is given. A clear window, in which it stays under 1 just above the plasmon, is looked for only where the plasmon lies under 5 eV.", "At 633 nm, depending on the polarisation, it reflects 56% across c and 52% along c, a contrast of 5 points by the unrounded values.", "Between 0.5 and 5 eV, a small sphere of it in water absorbs with its most prominent peak at 4.00 eV, where its cross-section for each volume is 27 μm² per μm³ and ε is 1.9 + 13i for the polarisation that absorbs most. The sphere's plasmon needs ε₁ near −3.5 and a small ε₂.", "From 2.05 eV to 2.18 eV, ε₁ is negative for one polarisation and positive for another, and that is the widest of several such stretches. But to count as hyperbolic it has to be larger in size than ε₂ in both, and no such range is 0.05 eV wide. Within that stretch it comes nearest at 2.13 eV, where ε is −0.93 + 16i across c and 0.83 + 17i along c."]}, "run_times": {"this_property": ["r²SCAN single point with independent-particle optics (6 atoms, 588 k-points, 147-point k-mesh for the optics, 104 bands, k·p interpolation between the k-points): 61 s on 4 vCPUs (AMD EPYC)."]}}